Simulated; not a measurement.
{"material": "amorphous SiO₂/largely crystalline HfO₂ with an oxide layer of 75% C and 25% Ag", "family": "dipole layers between amorphous silica and largely crystalline hafnia", "design": {"dopant": "C", "codopant": "Ag", "share": 25}, "added_cations_1e14_per_cm2": {"Ag": 1.81, "C": 5.44}, "method": "Learned potentials made this structure. NEP89 quenched the two films, and PET-MAD relaxed them, and then, with every mass set to 25 u, melted the middle of the stack at 5000 K, held it at 3200 K for 4.5 ps, cooled it to 1400 K in 9 ps and then to 100 K, and relaxed it. r²SCAN at 500 eV (PAW, Γ point, dipole correction) then relaxed it for up to 12 steps, towards 0.12 eV/Å. Atoms tagged 0 stayed where the potentials put them, and those tagged 2 moved as one body. The undoped stacks' and crystalline oxides' values were calculated beforehand in the DFT code, with the same PAW files. A threshold shift is the vacuum step of a blank, which is the same stack with a layer of HfO₂, less this stack's. In trials with C alone, no chain of bonds joined the silica to the hafnia in 12 of 16 cells. The shift of such a cell is that of two separate faces with the oxide between them, and not of a bonded gate stack. About half of the carbon was free CO₂.", "check_against_measurements": "This method missed its check: for six elements, differences between mean shifts were 0.32 V off, where 0.25 was allowed and predicting no change gives 0.44. That supports a large change's direction, and not its size. The other quantities are unchecked. No measured shift was compared for Ag. No measured shift was compared for C.", "limits": "There is no silicon channel, gate metal or fixed charge, and the layer was put at the interface by hand. The potentials have no explicit long-range electrostatics. PET-MAD's energies favour large dipoles more than r²SCAN's do, so it probably exaggerates differences between layers. The slab's free faces can set its gap. The melt's height is fixed by an assumed volume for each oxide, which the added thickness mostly repeats.", "note": "This is one small glass. Its step scatters from glass to glass by 0.6 to 1.2 V, depending on the layer, so only the mean of many is a prediction. A state's shares are as the DFT code divides it among the atoms, and another division would give other shares.", "zero_of_the_shifts": "The blank only adds HfO₂ to HfO₂, which should shift nothing, yet its vacuum step lies 0.26 ± 0.05 V from that of the stack with no layer, for an unknown cause. So the zero of these shifts is unsure by about that much, and those from the blank were mostly more negative than the measured ones.", "threshold_shift_of_all_cells_V": {"mean": -0.97, "standard_error": 0.121, "cells": 117, "mean_from_the_stack_with_no_layer": -0.696}, "r2SCAN": {"vacuum_step_hafnia_less_silica_eV": -2.754, "slab_gap_eV": 1.343, "highest_filled_state_shares": {"O": 0.54, "Si": 0.04, "Hf": 0.0, "C": 0.01, "Ag": 0.41}, "lowest_empty_state_shares": {"O": 0.39, "Si": 0.0, "Hf": 0.6, "C": 0.01, "Ag": 0.0}, "threshold_shift_V": 1.234, "largest_force_left_eV_per_angstrom": 0.678, "dopants": {"Ag": {"effective_coordination_number": 2.73, "oxygen_bond_angstrom": 2.312, "share_of_its_oxygens_on_Si": 0.83, "share_of_its_oxygens_on_Hf": 0.17}, "C": {"effective_coordination_number": 2.28, "oxygen_bond_angstrom": 1.199, "share_of_its_oxygens_on_Si": 0.0, "share_of_its_oxygens_on_Hf": 0.43}}, "Si_O_Si_bridges": 46, "oxygens_on_one_Si": 4, "O_O_bonds": 0}, "structure_from_the_learned_potentials": {"cell_angstrom": [10.5, 10.5, 30.0], "elements": "O Si O Si O O O Si O O Si Si O O Si Si O Si O Si O O O O O O Si O O Si Si O Si O O O O O O O O O Si O Si Si Si Si O O O O O O O O Si Si O O O O Si Si O O Si O O O O Si O O Hf O Hf O O O O O O O Hf Hf O Hf O O O O O O O O O O O Hf O Hf O O O Hf Hf O Hf O Hf O O O O Hf O O O O O Hf Hf Hf O Hf O Hf O O O O O Hf Hf O Hf Hf Hf O Hf O Hf O C O O C C C O O O O Ag C O Ag O O C O O O O", "tags": "100110101110011100010110001110011100100000011001011110001000101100111110121121111111111222122111222222212111222122212121222111112221211222211122111111111111111111111", "positions_angstrom": [[6.324, 1.463, 12.058], [8.084, 5.656, 6.621], [2.458, 1.23, 7.818], [0.887, 1.699, 11.89], [4.025, 6.202, 9.987], [4.621, 7.228, 5.526], [2.576, 3.149, 9.828], [8.967, 0.831, 7.206], [3.615, 7.269, 12.564], [6.066, 7.867, 10.434], [3.056, 3.471, 11.331], [7.81, 8.662, 6.823], [7.625, 8.585, 8.456], [8.326, 6.516, 10.664], [3.086, 6.46, 11.307], [6.564, 9.117, 9.548], [8.011, 5.58, 8.25], [2.859, 3.557, 5.788], [8.404, 7.239, 6.294], [8.693, 7.575, 13.83], [5.014, 1.647, 7.264], [9.925, 8.679, 13.63], [10.243, 2.905, 12.008], [6.356, 9.006, 6.191], [0.539, 3.223, 7.986], [4.599, 8.04, 7.99], [6.068, 2.807, 11.164], [9.487, 4.269, 9.988], [7.61, 7.959, 12.657], [5.016, 5.669, 5.94], [3.93, 6.607, 8.416], [7.334, 9.978, 10.644], [1.227, 7.394, 9.232], [2.538, 4.95, 11.788], [9.648, 1.973, 6.257], [4.716, 5.544, 7.518], [0.98, 1.02, 10.395], [10.43, 6.488, 8.974], [6.643, 5.344, 5.856], [5.637, 10.237, 8.779], [2.336, 6.854, 8.174], [2.965, 3.714, 7.4], [6.07, 1.26, 8.411], [8.583, 1.65, 10.631], [6.998, 7.002, 11.49], [10.417, 3.417, 6.467], [4.815, 8.59, 6.46], [9.898, 9.926, 12.63], [9.85, 0.458, 8.5], [9.972, 9.57, 11.031], [8.506, 0.244, 12.892], [2.293, 2.398, 12.276], [1.722, 7.168, 10.761], [3.967, 4.629, 5.193], [7.546, 1.38, 7.764], [0.984, 8.976, 9.065], [7.667, 0.679, 11.597], [3.644, 0.997, 6.675], [3.87, 9.921, 6.245], [9.304, 4.615, 6.236], [4.648, 3.437, 11.576], [1.226, 3.705, 5.485], [9.06, 5.754, 9.466], [8.929, 3.187, 11.031], [8.76, 9.914, 6.418], [3.258, 1.998, 5.429], [0.178, 10.25, 9.707], [10.41, 7.415, 18.88], [5.949, 2.334, 9.615], [9.259, 6.111, 13.885], [0.591, 0.498, 12.941], [2.073, 2.758, 8.352], [1.301, 4.972, 20.884], [3.276, 9.136, 22.985], [8.293, 3.544, 19.4], [8.628, 7.783, 21.114], [1.524, 8.022, 23.27], [3.342, 6.553, 15.493], [4.861, 10.419, 20.53], [3.165, 2.182, 19.074], [8.544, 9.831, 17.078], [8.494, 2.492, 21.132], [7.848, 7.948, 15.212], [5.385, 7.63, 20.616], [3.29, 1.123, 20.765], [4.874, 3.484, 19.198], [4.97, 2.491, 21.081], [10.275, 0.109, 24.373], [8.523, 4.206, 24.799], [5.022, 4.206, 24.807], [2.878, 1.047, 16.275], [8.526, 1.4, 24.748], [1.527, 9.46, 24.797], [3.169, 9.025, 18.721], [8.792, 5.237, 20.372], [3.367, 4.707, 19.067], [10.274, 9.136, 22.984], [8.523, 9.458, 24.799], [5.024, 6.649, 24.75], [3.276, 5.356, 24.375], [10.271, 1.359, 22.788], [3.276, 0.105, 24.376], [1.521, 6.65, 24.742], [8.551, 0.007, 20.921], [1.52, 1.402, 24.746], [10.273, 1.202, 20.647], [10.462, 6.297, 20.82], [6.77, 2.202, 19.157], [6.775, 0.107, 24.375], [3.277, 3.886, 22.984], [8.523, 2.771, 23.273], [1.607, 10.488, 20.786], [6.77, 3.887, 22.986], [3.276, 1.359, 22.793], [5.025, 9.457, 24.802], [1.659, 3.76, 19.436], [6.769, 6.61, 22.793], [7.585, 7.341, 18.843], [6.772, 9.138, 22.983], [1.515, 2.458, 21.088], [10.274, 6.608, 22.789], [8.523, 8.022, 23.273], [6.773, 5.355, 24.377], [1.436, 8.971, 19.528], [6.344, 4.737, 19.834], [8.601, 9.061, 19.488], [7.689, 4.21, 17.461], [5.135, 8.804, 19.016], [1.527, 4.208, 24.799], [3.276, 6.61, 22.792], [5.028, 1.4, 24.752], [5.61, 7.936, 17.281], [8.526, 6.647, 24.743], [7.265, 7.027, 16.777], [6.984, 6.436, 20.628], [10.275, 3.884, 22.984], [5.024, 8.019, 23.274], [1.526, 2.77, 23.272], [10.275, 5.356, 24.372], [1.325, 7.822, 21.092], [6.686, 0.944, 20.681], [6.414, 5.309, 16.036], [5.023, 2.769, 23.276], [6.773, 1.361, 22.792], [10.242, 6.363, 17.989], [7.42, 3.701, 11.438], [10.301, 10.135, 19.116], [2.754, 7.553, 15.608], [4.146, 10.061, 12.865], [6.537, 4.342, 16.894], [2.169, 8.536, 15.764], [7.592, 1.04, 15.838], [3.757, 10.218, 11.786], [9.454, 6.516, 17.058], [0.377, 5.395, 12.748], [8.061, 0.185, 16.443], [4.529, 9.929, 13.955], [5.005, 6.256, 13.781], [10.189, 2.688, 19.169], [6.166, 5.814, 12.156], [3.855, 0.662, 16.745], [4.839, 0.291, 17.252], [5.519, 3.646, 17.196], [0.395, 5.318, 18.292], [6.854, 9.938, 19.175]]}, "structure_after_r2SCAN": {"cell_angstrom": [10.5, 10.5, 30.0], "elements": "O Si O Si O O O Si O O Si Si O O Si Si O Si O Si O O O O O O Si O O Si Si O Si O O O O O O O O O Si O Si Si Si Si O O O O O O O O Si Si O O O O Si Si O O Si O O O O Si O O Hf O Hf O O O O O O O Hf Hf O Hf O O O O O O O O O O O Hf O Hf O O O Hf Hf O Hf O Hf O O O O Hf O O O O O Hf Hf Hf O Hf O Hf O O O O O Hf Hf O Hf Hf Hf O Hf O Hf O C O O C C C O O O O Ag C O Ag O O C O O O O", "tags": "100110101110011100010110001110011100100000011001011110001000101100111110121121111111111222122111222222212111222122212121222111112221211222211122111111111111111111111", "positions_angstrom": [[6.348, 1.452, 12.083], [8.084, 5.656, 6.621], [2.458, 1.23, 7.818], [0.919, 1.694, 11.873], [3.992, 6.214, 9.996], [4.621, 7.228, 5.526], [2.587, 3.111, 9.826], [8.967, 0.831, 7.206], [3.529, 7.122, 12.669], [6.079, 7.857, 10.415], [3.065, 3.458, 11.323], [7.81, 8.662, 6.823], [7.625, 8.585, 8.456], [8.394, 6.542, 10.664], [3.058, 6.442, 11.347], [6.561, 9.114, 9.543], [8.011, 5.58, 8.25], [2.859, 3.557, 5.788], [8.404, 7.239, 6.294], [8.718, 7.676, 13.789], [5.014, 1.647, 7.264], [10.039, 8.604, 13.49], [10.283, 2.913, 12.005], [6.356, 9.006, 6.191], [0.539, 3.223, 7.986], [4.599, 8.04, 7.99], [6.087, 2.802, 11.185], [9.48, 4.25, 9.98], [7.62, 7.881, 12.649], [5.016, 5.669, 5.94], [3.93, 6.607, 8.416], [7.329, 9.964, 10.652], [1.232, 7.388, 9.237], [2.475, 4.904, 11.753], [9.648, 1.973, 6.257], [4.716, 5.544, 7.518], [0.996, 1.01, 10.385], [10.43, 6.488, 8.974], [6.643, 5.344, 5.856], [5.637, 10.237, 8.779], [2.336, 6.854, 8.174], [2.965, 3.714, 7.4], [6.07, 1.26, 8.411], [8.634, 1.604, 10.658], [6.993, 6.936, 11.434], [10.417, 3.417, 6.467], [4.815, 8.59, 6.46], [9.934, 9.913, 12.554], [9.85, 0.458, 8.5], [9.968, 9.564, 10.977], [8.521, 0.161, 12.883], [2.33, 2.357, 12.274], [1.687, 7.142, 10.769], [3.967, 4.629, 5.193], [7.546, 1.38, 7.764], [0.984, 8.976, 9.065], [7.674, 0.657, 11.604], [3.644, 0.997, 6.675], [3.87, 9.921, 6.245], [9.304, 4.615, 6.236], [4.654, 3.41, 11.58], [1.226, 3.705, 5.485], [9.073, 5.748, 9.456], [8.957, 3.153, 11.024], [8.76, 9.914, 6.418], [3.258, 1.998, 5.429], [0.194, 10.252, 9.676], [11.57, 6.914, 18.391], [5.984, 2.321, 9.633], [9.173, 6.171, 14.217], [0.599, 0.489, 12.918], [2.073, 2.758, 8.352], [2.584, 4.268, 20.4], [4.636, 8.441, 22.436], [9.6, 2.927, 18.822], [9.952, 7.111, 20.586], [2.883, 7.327, 22.722], [3.97, 5.811, 15.8], [6.404, 9.724, 20.308], [4.526, 1.454, 18.614], [10.222, 8.892, 16.605], [9.83, 1.846, 20.581], [8.111, 8.097, 15.26], [6.709, 7.007, 20.266], [4.668, 0.231, 20.198], [6.181, 2.778, 18.728], [6.314, 1.771, 20.558], [11.634, -0.586, 23.824], [9.883, 3.511, 24.25], [6.382, 3.511, 24.258], [4.224, 0.553, 15.891], [9.885, 0.706, 24.199], [2.886, 8.765, 24.248], [4.615, 8.927, 18.692], [10.094, 4.602, 19.829], [4.679, 4.013, 18.602], [11.633, 8.441, 22.435], [9.882, 8.763, 24.25], [6.383, 5.954, 24.201], [4.635, 4.661, 23.826], [11.631, 0.664, 22.24], [4.636, -0.59, 23.827], [2.881, 5.955, 24.193], [9.907, -0.673, 20.411], [2.88, 0.707, 24.197], [11.602, 0.57, 20.115], [11.799, 5.638, 20.232], [8.131, 1.566, 18.615], [8.134, -0.588, 23.827], [4.636, 3.191, 22.436], [9.882, 2.076, 22.724], [2.829, 9.806, 20.414], [8.13, 3.192, 22.437], [4.635, 0.664, 22.244], [6.384, 8.762, 24.254], [2.998, 3.046, 18.972], [8.128, 5.915, 22.245], [8.783, 6.736, 18.325], [8.131, 8.443, 22.434], [2.883, 1.754, 20.561], [11.633, 5.914, 22.24], [9.882, 7.327, 22.724], [8.132, 4.66, 23.828], [2.764, 8.413, 19.01], [7.634, 4.051, 19.402], [9.936, 8.402, 18.971], [8.837, 3.735, 16.971], [6.51, 8.168, 18.645], [2.886, 3.513, 24.25], [4.635, 5.914, 22.243], [6.387, 0.705, 24.203], [6.561, 6.96, 17.128], [9.885, 5.952, 24.194], [8.313, 6.406, 16.242], [8.294, 5.773, 20.094], [11.635, 3.189, 22.435], [6.384, 7.324, 22.726], [2.885, 2.076, 22.723], [11.635, 4.661, 23.824], [2.682, 7.143, 20.485], [8.093, 0.316, 20.165], [7.353, 4.667, 15.633], [6.383, 2.074, 22.727], [8.132, 0.666, 22.243], [11.459, 5.834, 17.522], [7.474, 3.636, 11.49], [11.638, 9.57, 18.62], [3.554, 6.806, 16.201], [4.443, 9.434, 12.844], [7.647, 3.726, 16.43], [3.103, 7.795, 16.627], [9.336, 0.289, 15.614], [3.972, 9.809, 11.852], [10.69, 5.903, 16.579], [0.334, 5.4, 12.841], [9.745, -0.676, 16.071], [4.951, 9.175, 13.865], [5.15, 5.922, 13.774], [11.524, 2.094, 18.634], [6.186, 5.733, 11.986], [5.199, 0.052, 16.261], [6.18, -0.448, 16.659], [6.766, 2.866, 16.738], [1.694, 4.863, 17.912], [8.212, 9.321, 18.58]]}, "run_times": ["melt and quench of 2 cells with the learned potential PET-MAD, 64 runs (165 atoms): 2,186 to 5,695 s each on 4 vCPUs (AMD EPYC, Intel Xeon).", "r²SCAN relaxation, 126 runs (165 atoms): 220 to 1,682 s each on 16 vCPUs (AMD EPYC, Intel Xeon).", "HSE06 single point, 4 runs (165 atoms): 579 to 944 s each on 16 vCPUs (AMD EPYC, Intel Xeon)."]}